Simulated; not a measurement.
{"material": "amorphous Hf₆₂Si₃₈ oxynitride with 37% N", "nominal_atomic_percent": {"Hf": 23.07, "N": 23.23, "O": 39.56, "Si": 14.14}, "how_its_cells_were_made": "The learned potential PET-MAD-S 1.6 cooled 6 melts of about 100 atoms (starting temperature 4200 to 4500 K) at 93 to 98 K/ps, with its pressure corrected to DFT's, to 45% of their starting temperature, and then to 300 K in a few ps. VASP, in r²SCAN+rVV10 without spin, then relaxed each glass's atoms and volume at 0 K. Springs kept the hot anions from pairing. So fast a quench leaves more disorder than a real glass has, and the composition may really crystallise or unmix.", "cell": "Number 1 of 6. One cell's values scatter about the glass's.", "atoms_in_the_cell": {"Hf": 24, "N": 24, "O": 40, "Si": 14}, "structure": {"method": "A learned potential's quench, last relaxed in r²SCAN+rVV10 by our DFT code.", "cubic_cell_side_angstrom": 10.666, "positions_angstrom": {"Hf": [[10.03, 9.99, 3.42], [7.92, 6.0, 8.82], [1.22, 2.82, 0.25], [9.14, 4.99, 1.03], [2.47, 0.84, 3.28], [8.38, 2.76, 8.62], [1.16, 6.36, 0.66], [8.29, 0.28, 6.19], [4.46, 10.65, 5.88], [3.98, 7.8, 8.86], [6.58, 10.46, 10.4], [3.88, 4.26, 1.6], [1.28, 4.29, 3.74], [9.08, 7.19, 3.48], [10.15, 5.28, 6.39], [6.2, 5.11, 3.68], [9.99, 0.42, 9.68], [6.74, 9.97, 3.24], [0.47, 8.06, 8.54], [6.66, 2.82, 0.78], [1.86, 9.58, 0.66], [1.04, 10.65, 6.54], [9.55, 2.64, 3.23], [6.3, 7.09, 0.94]], "N": [[5.66, 9.07, 9.15], [5.16, 9.39, 4.38], [8.1, 9.01, 4.67], [4.54, 8.35, 6.8], [1.98, 6.81, 9.14], [7.18, 1.64, 9.77], [8.55, 9.84, 10.35], [0.17, 8.33, 0.04], [7.25, 1.03, 4.35], [4.78, 6.3, 2.27], [8.93, 6.57, 5.47], [8.85, 8.79, 2.2], [6.32, 4.38, 8.14], [3.08, 7.55, 4.34], [8.25, 6.99, 0.03], [2.34, 4.67, 10.64], [5.88, 0.96, 1.46], [7.43, 2.33, 6.64], [3.07, 2.27, 1.52], [5.64, 3.71, 2.38], [2.48, 2.48, 8.92], [0.21, 3.73, 1.99], [5.5, 6.45, 9.79], [5.56, 3.53, 5.41]], "O": [[1.17, 10.14, 2.63], [1.37, 8.33, 6.54], [2.9, 9.16, 9.74], [3.48, 10.44, 1.69], [7.24, 7.68, 7.27], [7.85, 4.39, 10.19], [2.57, 7.83, 1.53], [6.2, 8.98, 1.4], [10.15, 0.33, 5.21], [0.3, 8.14, 4.14], [7.85, 3.74, 4.19], [9.3, 9.16, 6.96], [5.61, 6.62, 4.91], [9.51, 0.9, 2.41], [5.01, 3.82, 10.48], [4.33, 0.85, 10.02], [2.92, 3.34, 6.22], [2.24, 5.66, 2.45], [1.01, 0.71, 0.2], [9.21, 0.99, 7.89], [10.32, 6.33, 2.16], [3.35, 4.02, 3.82], [6.42, 10.25, 6.82], [10.3, 3.95, 4.88], [0.85, 1.94, 6.81], [7.61, 6.05, 2.5], [4.08, 1.56, 4.55], [1.18, 5.95, 5.26], [4.89, 1.96, 7.57], [1.2, 2.21, 3.82], [10.46, 5.29, 10.32], [10.1, 2.49, 9.85], [8.36, 3.22, 1.73], [1.23, 4.49, 7.83], [3.77, 5.11, 8.33], [0.62, 10.1, 8.46], [8.93, 4.51, 7.72], [9.74, 6.77, 8.07], [3.16, 0.23, 7.53], [2.47, 10.43, 5.11]], "Si": [[9.12, 8.45, 0.49], [6.06, 8.83, 7.56], [5.14, 4.88, 9.23], [1.87, 2.99, 7.44], [5.98, 3.14, 7.1], [4.23, 1.08, 1.03], [8.44, 8.06, 6.1], [2.27, 5.16, 9.01], [3.29, 6.96, 2.72], [3.96, 3.13, 5.01], [1.51, 7.56, 5.08], [4.64, 7.89, 5.1], [3.68, 1.37, 8.61], [7.03, 2.57, 4.97]]}}, "density": {"method": "The volume that VASP's r²SCAN+rVV10 gave after the learned potential's quench.", "known_error": "It was 4% from the measured density (root mean square) in 45 oxide glasses and dense films.", "g_per_cm3": 7.74}, "thermal_conductivity": {"method": "Calculated by the harmonic theory of Allen and Feldman, in r²SCAN+rVV10 without spin, by our plane-wave PAW DFT code. That relaxed the cell's atoms again at its volume, to 0.003 eV/Å, and found its force constants by perturbation theory, at 500 eV and Γ. They were interpolated to 4×4×4 wavevectors, with the long-ranged forces of the Born charges. A mode's diffusivity sums its couplings to the others by the heat flux, and we gave that sum's delta function a Gaussian's standard deviation of 1.3 meV, which is four spacings of the lower half of the modes. The modes have Bose–Einstein statistics, and the structure is frozen at every temperature. Anharmonicity, the long free paths of sound waves, any electrons' heat and a film's interfaces are left out.", "known_error": "It usually reads low, and it failed its check on films. For about 55 bulk oxide glasses at room temperature, it gave a median 0.8 of the measured value, and 0.65 to 1.1 for eight in ten. About a quarter of those were measured as diffusivities, which we multiplied by our own heat capacities. For 19 oxide and nitride films the median was 0.8 too, but that range was 0.5 to 1.6, and it predicted the changes between one laboratory's films no better than assuming none. In–Zn and In–Ga–Zn oxides read 0.45 to 0.75, and no oxide of Hf or Zr could be checked. Other temperatures are nearly unchecked, and the cold values can be much lower still, as Si₃N₄'s was at 100 K.", "at_300_k_w_per_m_k": 0.709, "along_x_y_and_z_at_300_k_w_per_m_k": [0.735, 0.684, 0.707], "by_temperature_w_per_m_k": {"100 K": 0.336, "150 K": 0.466, "200 K": 0.569, "250 K": 0.648, "300 K": 0.709, "400 K": 0.789, "500 K": 0.837, "600 K": 0.867}}, "dielectric_response": {"method": "Perturbation theory in r²SCAN+rVV10 by our DFT code, on a shifted 2×2×2 mesh, with the ions' part from the harmonic modes at Γ. One soft mode can dominate that part in a cell.", "known_error": "These weren't themselves checked against measurements. In 356 oxide cells both constants were a median 2% above those of a method in VASP, whose static constant erred by about 25% against measured oxides. That one was 1.6 to 1.8 times too high for five of nine films with much La or Zr, and only 0.4 to 0.6 of the four highest measured constants, those of Nb₂O₅, SrTa₂O₆, LaLuO₃ and a bismuth borate.", "electronic_dielectric_constant": 4.75, "static_dielectric_constant": 25.1, "mean_born_charges_e": {"Hf": 4.88, "N": -2.85, "O": -2.42, "Si": 3.46}}, "run_times": ["r²SCAN+rVV10 relaxation, perturbation theory with a field and Allen–Feldman sums in our DFT code (102 atoms): 796 s on 16 vCPUs (AMD EPYC)."]}